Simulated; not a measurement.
{"formula": "NaCu2ThCl8", "space_group": "P-1", "property": "relaxed structure and formation energy", "method": {"name": "r²SCAN+rVV10", "program": "our DFT code", "known_error": "On compounds with a large volume per atom in our tests, it missed measured formation enthalpies by 0.06 eV per atom and volumes by 1.7% on average. Its competing phases and elements may have used any of our builds. Put on one zero, their energies agreed within 0.13 meV per atom in nine of ten, but about one magnetic run in fifty ended in another state."}, "notes": ["The values with spin–orbit coupling rest on a further run, with no atom moved and the spins started along c. All the others leave it out. In our tests on ThN and ThTe, the coupling raised the formation energy by 0.01 eV per atom in our DFT code, but by 0.06 and 0.03 in VASP.", "The hull is built from a list of measured and predicted phases of these elements, in the same method. Most of those were relaxed by a learned potential and then loosely by DFT, which in a few left the potential's cell as it was.", "In our tests the cohesive energies of 22 transition metals missed by 0.4 eV per atom on average, and a compound carries its elements' errors in proportion.", "In our tests the cohesive energies of Th to Cm missed by up to 1 eV per atom.", "A label such as Cl1 counts that element's sites, in the structure's order.", "The formation energy is relative to bcc Na, fcc Cu, fcc Th and Cl₂ molecules.", "Our list of phases has no other structure of this formula, so none was compared.", "r²SCAN binds monovalent Cu in halides too weakly against divalent Cu and the metal, by 0.3 to 0.5 eV for each Cu atom in our tests against measurement. So it makes the real CuCl, CuBr and CuI unstable, and halides with less Cu too stable.", "Thorium has no stable isotope, so this crystal is radioactive.", "Its gap is called direct or indirect in the zone of the magnetic cell, which is twice as large as the crystal's primitive cell and folds its bands.", "Without a U, the gap in r²SCAN+rVV10 of a compound with moments on an open d shell can be several times too narrow.", "r²SCAN+rVV10 can choose the wrong magnetic order, or give one to a crystal that really has none."], "caution": "Some of these results are doubtful; see the notes after them.", "structure": {"cell": {"a": 6.599, "b": 6.146, "c": 8.323, "alpha": 89.53, "beta": 108.03, "gamma": 106.42}, "sites": [["Na", "1a", 0, 0, 0], ["Cu", "2i", 0.3681, 0.5648, 0.8375], ["Th", "1b", 0, 0, 0.5], ["Cl", "2i", 0.2369, 0.9161, 0.3164], ["Cl", "2i", 0.2595, 0.9066, 0.8059], ["Cl", "2i", 0.263, 0.4369, 0.5598], ["Cl", "2i", 0.2735, 0.4458, 0.066]], "relaxed_in": "r²SCAN+rVV10", "before_relaxation": {"source": "a calculated one from the Alexandria database", "space_group": "P-1", "cell": {"a": 6.646, "b": 6.713, "c": 8.257, "alpha": 91.4, "beta": 105.21, "gamma": 96.58}, "sites": [["Na", "1a", 0, 0, 0], ["Cu", "2i", 0.4066, 0.4969, 0.8204], ["Th", "1b", 0, 0, 0.5], ["Cl", "2i", 0.227, 0.8789, 0.3047], ["Cl", "2i", 0.2344, 0.8531, 0.7798], ["Cl", "2i", 0.2526, 0.3643, 0.5615], ["Cl", "2i", 0.2684, 0.3906, 0.0326]]}}, "values": {"formation_energy_eV_per_atom": -1.687, "energy_above_hull_meV_per_atom": 62, "cohesive_energy_eV_per_atom": 3.87, "band_gap_eV": 0.47, "gap_is_direct": true, "least_direct_gap_eV": 0.47, "density_g_per_cm3": 3.6, "volume_Å3_per_atom": 25.56, "magnetic_order": "antiferromagnetic", "kind_of_order_is_decided_in_this_method": false, "net_moment_μB_per_formula_unit": 0.0, "formation_energy_with_spin_orbit_eV_per_atom": -1.687, "band_gap_with_spin_orbit_eV": 0.47, "dimensions_of_bonding": 3, "is_polar": false, "nearest_neighbours_Å": {"Cu–Cl": 2.23, "Th–Cl": 2.64, "Na–Cl": 2.74}, "neighbours": {"Na": "6 Cl (2 at 2.74, 2 at 2.77 and 2 at 2.86 Å) [NaCl₆ octahedron, angles 80 to 100°]", "Cu": "4 Cl (1 at 2.23, 2 at 2.27 and 1 at 2.39 Å) [CuCl₄, with angles of 98 to 137°]", "Th": "6 Cl (2 at 2.64, 2 at 2.71 and 2 at 2.75 Å) [ThCl₆ octahedron, angles 83 to 97°]", "Cl1": "1 Th at 2.64 Å and 1 Na at 2.74 Å", "Cl2": "1 Cu at 2.39 Å, 1 Th at 2.75 Å and 1 Na at 2.86 Å", "Cl3": "1 Cu at 2.27 Å and 1 Th at 2.71 Å", "Cl4": "2 Cu at 2.23 and 2.27 Å (82° apart) and 1 Na at 2.77 Å"}, "shortest_distances_of_other_pairs_Å": {"Cu–Cu": 2.97}, "lowest_mixture_of_other_formulas": [{"formula": "ThCl4", "space_group": "I4_1/a", "share_of_atoms": 0.417, "formation_energy_eV_per_atom": -2.589, "structure_is_from": "the Materials Project"}, {"formula": "Cu3Cl4", "space_group": "I-42m", "share_of_atoms": 0.292, "formation_energy_eV_per_atom": -0.725, "structure_is_from": "OQMD"}, {"formula": "NaCl", "space_group": "Fm-3m", "share_of_atoms": 0.167, "formation_energy_eV_per_atom": -2.147, "structure_is_from": "the Materials Project"}, {"formula": "CuCl2", "space_group": "C2/m", "share_of_atoms": 0.125, "formation_energy_eV_per_atom": -0.804, "structure_is_from": "the Materials Project"}], "energy_above_that_mixture_meV_per_atom": 62}, "notes_on_the_results": {"notes": ["DFT reaches this structure both by itself and after a learned potential has taken the relaxation's first steps. No distortion of lower symmetry was looked for, except any that an order of spins or orbitals brings, so the crystal may be unstable against one.", "The crystal's relaxation moved far from the starting structure.", "Through its 6 Cl, Na shares edges with 2 Th, and corners with 6 Cu. Through its 4 Cl, Cu shares an edge with 1 Cu, and corners with 3 Na and 2 Th. Through its 6 Cl, Th shares edges with 2 Na, and corners with 4 Cu.", "The magnetic order is undecided, since the lowest states are too close to rank with confidence.", "The gap depends on the order: in r²SCAN+rVV10 and on the same k-points, another state, with a net moment of 1.0 μB per formula unit, has a gap that is 0.21 eV narrower."]}, "run_times": {"relaxation_and_ground_state": ["The learned potential PET-MAD, first guess at the structure, which DFT may not use (12 atoms): 18 s on 4 vCPUs (AMD EPYC).", "Our DFT code, r²SCAN+rVV10 single point, 38 runs: from 7 s (12 atoms, 36 k-points, spin-polarised) to 56 s (48 atoms, 24 k-points, spin-polarised, light settings) on 16 vCPUs, summing to 17 min.", "Our DFT code, r²SCAN+rVV10 relaxation, 4 runs (12 atoms, spin-polarised): from 10 s (75 k-points, 2 steps) to 75 s (72 k-points, 9 steps) on 16 vCPUs, summing to 2.8 min.", "Our DFT code, r²SCAN+rVV10 single point with band energies, 3 runs (24 atoms, spin-polarised): from 26 s (24 k-points, bands at 10 k-points) to 1.9 min (72 k-points, bands at 155 k-points) on 16 vCPUs (Intel Xeon), summing to 3.5 min.", "Our DFT code, r²SCAN+rVV10+SOC single point with band energies (24 atoms, 24 k-points, bands at 10 k-points): 42 s on 16 vCPUs (AMD EPYC).", "Together these used 6.5 vCPU-hours."]}}